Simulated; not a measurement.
{"step": "Ru(cymene)(tmm)* → Ru(CH2C(CH)CH2)(cymene)* + H*", "covered_by": "NH*, 6 in the cell, or 3.8 a nm²", "abbreviations": {"tmm": "trimethylenemethane, C4H6", "cymene": "p-cymene, C10H14"}, "face": "Ru(0001)", "about": "Part of a network of reactions for the thermal atomic layer deposition of Ru on itself. The slab was cut from the crystal at rev-vdW-DF2's lattice (a = 2.711, c = 4.276 Å), and is 6.4 Å thick, with its lowest 50% of atoms held. In rev-vdW-DF2's tests of this slab with Cl, CO and an adatom, a finer k-mesh than the energies' moved an energy of adsorption by up to 0.01 eV (0.5%), a wider cell (where the site was the same) by 0.01 eV (0.6%), and more held layers by 0.07 eV (3.3%), where the percentages are of those energies' mean size.", "method": "Plane-wave PAW DFT in our DFT code. rev-vdW-DF2 made the structures and vibrations, from starts that learned potentials proposed, and r²SCAN+rVV10, optB88-vdW and RPBE are single points on those structures. optB88-vdW is close kin to rev-vdW-DF2, so their agreement shows little. RPBE has no dispersion, so it binds large fragments too weakly, to the slab and to each other. A star marks what is adsorbed. Energies are electronic, with no zero-point energy unless they say so. PET-MAD ran with D3 dispersion. The slab is Ru100, with its lowest 50 atoms held, in a cell of 1.59 nm² by 27.5 Å, with a dipole correction. Its k-mesh is 2×2 shifted for structures and 3×3 shifted for energies, which are extrapolated from a Gaussian smearing of 0.2 eV. Each energy had a search for lower electronic states. rev-vdW-DF2's also tested for a magnet, and the other methods have spin only where it found one. In a bond or a structure the slab's atoms are marked (s) and the layer's (l), and z is from the slab's highest atom under the layer alone. Atoms count as bonded within 1.22 times the sum of their covalent radii plus 0.1 Å, and hollows of different stacking aren't told apart. Wavenumbers are with the slab held still, so by the reduced mass the stretch of a bond to one of its atoms is too low, by up to about half where that atom is much the lighter. The layer is held still too, so the stretch of a heavy atom's bond to one of its light atoms can be several times too low. The layer's copies are spectators, and whatever the equation names is added to them. Every structure has that same count, which stay whole on the slab but are arranged anew, and its energy is taken against the layer alone, as its own search arranged it, which needn't be the lowest way. What is added can squeeze the spectators into the rest of a small cell, which can cost more than on a wide face at this coverage. Only a metal atom that is added, bare or in a complex, may bond to spectators, and not if one of its ligands is their like. Any other bond to one counts as another species, and so as another step. Whether such a layer would form, or last at a process's temperature, isn't tested here. Each reactant and product is at its lowest found, in a cell of its own with the whole layer. But Ru(cymene)(tmm)* was sought by landing the free molecule, so a lower form may lie behind a barrier. A path may pass through such a form, and the values still count from the given one.", "the_layer_alone_in_rev-vdW-DF2": {"copies_by_their_bonds": {"N to 3 Ru": 6}}, "search": "The learned potential PET-MAD began 18 scans and 40 guesses with the bonds half made, tried tops in 160 further arrangements of the spectators, and refined the lowest. DFT tried 2 of its lowest paths, and a lower one may exist. Moves between sites, of the spectators too, are taken to be faster than the step.", "known_errors": ["Against 15 barriers of small molecules on Ru, Rh, Ir and NiAl, derived from measurements (three are those of functionals that match molecular beams, one of them RPBE), the mean absolute error was 0.41 eV (46% of the mean size) in rev-vdW-DF2, 0.50 (55%) in r²SCAN+rVV10, 0.35 (39%) in optB88-vdW and 0.16 (18%) in RPBE. On average rev-vdW-DF2 put the 7 from the gas 0.56 eV (77%) too low, the 5 splittings on the surface 0.29 eV (31%) too low and the 3 recombinations 0.28 eV (22%) too high. In rev-vdW-DF2, 29 differences between them of over 0.2 eV (0.87 on average) were 58% off, and 86% had the right sign. So rev-vdW-DF2 missed our pass mark (0.2 eV and 25%, with differences under 50% off and 85% right in sign). RPBE met it. Trends between faces are barely tested. No measured case had a halogen, a precursor or a large ligand, or was on Mo or a silicide.", "In all 26 whole reactions that were checked against tabulated enthalpies (of metal halides, carbonyls and RuO₄), all four methods put the way from the gaseous precursor to the film too far uphill, by a mean 1.6 to 1.9 eV a molecule (47% to 57% of the mean size). Their spread doesn't show this error, and how it's shared among the steps is unknown.", "That check is of clean faces. Among spectators only two values were checked, water's binding among O on Ru and CO's barrier to burning among O on Rh (with 0.44 of a layer, against the measured 0.5), and the mean absolute error was 0.18 eV (20% of the mean size) in rev-vdW-DF2, 0.33 (37%) in r²SCAN+rVV10, 0.18 (21%) in optB88-vdW and 0.27 (30%) in RPBE. These are too few for a pass.", "A lower arrangement may exist. A fragment that is no step's reactant has seldom had such a start.", "Of 161 random states and tops on covered faces, a search twice as long from another seed found one lower by over 0.1 eV for 29 (18%), by 1.12 eV at most, and only a higher one for 25. It found one for 1 of the 2 that had none.", "In 14 random cases with no spin in the narrower cells, VASP's r²SCAN+rVV10 gave the saddles' heights over their two ends within 0.008 eV of this program's on average (1.0% of their mean size), and 0.04 eV at worst."], "outcome": "The top is a saddle that was converged on DFT's forces, with a negative curvature along its mode. DFT relaxations from its two sides gave the structures before and after it. Those could stop at 0.05 eV/Å, so either may be a shelf and no true minimum.", "top_above_the_reactants_eV": {"covered": {"rev-vdW-DF2": 0.49, "r²SCAN+rVV10": 0.64, "optB88-vdW": 0.49, "RPBE": -0.3, "range": "0.94 eV, 196% of their mean size (0.15 eV without RPBE)"}}, "top_above_the_free_molecule_eV": {"covered": {"rev-vdW-DF2": -0.48, "r²SCAN+rVV10": -0.76, "optB88-vdW": -0.45, "RPBE": 1.69, "range": "2.45 eV, 290% of their mean size (0.31 eV without RPBE)", "signs": "differ, but only by RPBE's"}}, "rates": {"about": "By transition-state theory, at kT/h over the highest in free energy of the top and the two sides, with no tunnelling, diffusion or count of equivalent paths. Where two fragments meet, a constant is per site, and is to be multiplied by both coverages. The adsorbate's atoms vibrate harmonically on a rigid slab, with imaginary modes and those under 50 cm⁻¹ raised to that, which understates the entropy of what is loosely bound. They leave out the layer's own vibrations and the entropy of its arrangements. The products apart have no energy here, so no rise to them is counted.", "°C": [200, 300, 400], "forward": {"rev-vdW-DF2_zero_point_change_to_the_top_eV": -0.12, "rev-vdW-DF2_prefactor_over_the_top_at_300_°C_per_s": "1.9e+13", "log10_rate_constant_per_s": {"rev-vdW-DF2": [9.3, 10.1, 10.6], "r²SCAN+rVV10": [7.7, 8.7, 9.5], "optB88-vdW": [9.3, 10.0, 10.5], "RPBE": [13.0, 13.1, 13.1], "range": [5.3, 4.4, 3.6], "range_without_RPBE": [1.6, 1.4, 1.1]}}, "from_the_gas": {"about": "Of an ideal gas that is trapped at every collision, and then either leaves or takes this step, on 15 sites a nm². It assumes a free way to where the path begins, which may be a ready hole in the layer, so the real chance may be orders of magnitude lower.", "collisions_per_site_and_s_at_10_Pa": [4700.0, 4300.0, 4000.0], "log10_chance_per_collision_if_the_way_in_is_free": {"rev-vdW-DF2": [0.0, -0.3, -0.7], "r²SCAN+rVV10": [0.0, 0.0, 0.0], "optB88-vdW": [-0.1, -0.4, -0.9], "RPBE": [-26.6, -22.9, -20.2], "range": [26.6, 22.9, 20.2], "range_without_RPBE": [0.1, 0.4, 0.9]}}}, "in_rev-vdW-DF2": {"apart": {"Ru(cymene)(tmm)*": "C to 1 Ru (×4)"}, "along_the_path": {"before": {"eV_against_the_top_on_the_structures_mesh": -0.23, "parting_C9–H10_Å": 1.17, "bonded": "C to 1 Ru; C to 2 Ru; H to 1 Ru"}, "top": {"eV_against_the_top_on_the_structures_mesh": 0.0, "parting_C9–H10_Å": 1.57, "bonded": "H to 1 Ru (×2); C to 1 Ru; C to 3 Ru"}, "after": {"eV_against_the_top_on_the_structures_mesh": -0.94, "parting_C9–H10_Å": 2.99, "bonded": "H to 1 Ru; C to 1 Ru; C to 3 Ru; H to 3 Ru"}}, "at_the_top": {"bonds_to_the_slab_Å": {"H3–Ru(s)": [1.99], "C5–Ru(s)": [2.39], "C9–Ru(s)": [2.09, 2.29, 2.5], "H10–Ru(s)": [1.68]}, "own_bonds_Å": {"Ru1–C2": 2.17, "Ru1–C5": 2.09, "C2–C5": 1.45, "Ru1–C6": 2.17, "C5–C6": 1.45, "Ru1–C9": 2.46, "C5–C9": 1.48, "Ru1–C16": 2.18, "C12–C16": 1.5, "Ru1–C17": 2.17, "C16–C17": 1.42, "Ru1–C19": 2.25, "C17–C19": 1.43, "Ru1–C21": 2.33, "C19–C21": 1.41, "C21–C22": 1.52, "C22–C24": 1.53, "C22–C28": 1.53, "Ru1–C32": 2.26, "C21–C32": 1.43, "Ru1–C34": 2.21, "C16–C34": 1.44, "C32–C34": 1.41}, "bader_charge_e": -0.22, "bader_charges_e": {"Ru1": 0.67, "C2": -0.22, "C5": -0.12, "C6": -0.14, "C9": -0.36, "C12": 0.04, "C16": -0.06, "C17": -0.09, "C19": -0.09, "C21": -0.06, "C22": 0.08, "C24": 0.02, "C28": 0.02, "C32": -0.09, "C34": -0.09}, "work_function_eV": {"the_layer_alone": 4.18, "with_it": 3.25}, "wavenumbers_cm-1": "855i 26 35 38 52 58 67 97 115 140 165 184 185 214 224 243 273 296 298 310 324 335 365 372 387 392 410 425 433 450 514 538 578 619 623 636 675 729 788 810 811 816 833 866 880 884 890 900 902 905 939 966 966 986 1018 1030 1037 1073 1096 1104 1125 1139 1189 1199 1246 1258 1261 1282 1304 1334 1346 1353 1364 1366 1377 1421 1424 1425 1429 1435 1444 1452 1459 1472 1508 1680 2598 2763 2891 2907 2925 2934 2968 2988 2991 2999 3001 3010 3021 3068 3074 3077 3077 3090 3090", "to_the_nearest_spectators_Å": ["H35–H(l) 2.24", "H27–H(l) 2.36", "H13–H(l) 2.88"]}}, "notes": ["The clean face's top is no saddle.", "Where a top lies below the reactants or the products, the barrier is only the rise to the higher of those.", "In RPBE the reactant lies above the free molecule at this structure, so barriers and rates from that state mean little there."], "doubts": ["The barrier to getting through the layer from the gas has no estimate here, and may be what limits this step."], "run_times": ["a search for a fragment's layers with the learned potential PET-MAD (162 atoms): 2,599 s on 16 vCPUs (AMD EPYC).", "anneals by molecular dynamics, and relaxations with a learned potential, and not DFT (112 atoms): 93 s on one shared H100.", "relaxations with a learned potential, and not DFT (112 atoms): 1 s on one shared H100.", "rev-vdW-DF2 relaxation of a slab in our DFT code, 4 runs (112 atoms): 84 to 139 s each on 16 vCPUs (AMD EPYC).", "rev-vdW-DF2 single point on a slab in our DFT code, with a search for lower electronic states, 3 runs (112 atoms): 53 to 820 s each on 16 vCPUs (AMD EPYC).", "a search for a fragment's poses with the learned potential PET-MAD (135 atoms): 1,266 s on 16 vCPUs (AMD EPYC).", "a search for a step's saddles with the learned potential PET-MAD, 2 runs (135 to 147 atoms): 4,513 to 7,451 s each on 16 vCPUs (AMD EPYC, Intel Xeon).", "a search for a fragment's poses among spectators with the learned potential PET-MAD (147 atoms): 406 s on 16 vCPUs (AMD EPYC).", "rev-vdW-DF2 search for a saddle and its ends in our DFT code, with the learned potential PET-MAD choosing the steps (147 atoms): 13,719 s on 16 vCPUs (Intel Xeon).", "r²SCAN+rVV10 single point on a slab in our DFT code, with a search for lower electronic states, 2 runs (112 to 147 atoms): 317 to 627 s each on 16 vCPUs (AMD EPYC).", "optB88-vdW single point on a slab in our DFT code, with a search for lower electronic states, 2 runs (112 to 147 atoms): 142 to 315 s each on 16 vCPUs (AMD EPYC, Intel Xeon).", "RPBE single point on a slab in our DFT code, with a search for lower electronic states, 2 runs (112 to 147 atoms): 80 to 341 s each on 16 vCPUs (AMD EPYC, Intel Xeon).", "a run of our DFT code that needed more memory (147 atoms): 905 s on 16 vCPUs (AMD EPYC).", "rev-vdW-DF2 single point on a slab in our DFT code, with a search for lower electronic states (147 atoms): 607 s on 32 vCPUs (Intel Xeon).", "rev-vdW-DF2 force constants of an adsorbate by finite differences in our DFT code, 6 runs (147 atoms): 1,172 to 2,964 s each on 16 vCPUs (AMD EPYC, Intel Xeon)."]}